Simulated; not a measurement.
{"formula": "CaSbS2F", "space_group": "P4/nmm", "property": "vacancy", "of": {"defect": "Ca vacancy", "charge": 0}, "method": {"name": "r²SCAN+rVV10 supercell, relaxed in a fixed cell", "program": "dft", "known_error": "In 25 pure metals the vacancy's energy was 0.3 eV from the measured one on average and up to 1.1 eV off, and five vacancies other than O's in compounds with a gap were 0.2 to 1.1 eV too low; no alloy or metallic compound was checked, and of magnetic compounds only two oxides, whose O vacancies were 0.3 and 0.9 eV too high."}, "notes": ["Only the neutral defect was calculated, though in a crystal with a gap a charged one may cost less.", "The values leave out spin–orbit coupling."], "caution": "The crystal's structure or ground state is in some doubt; see the notes after the results.", "values": {"formation_energy_with_its_atom_put_in_its_element_eV": null, "element_as": null, "change_of_net_moment_muB": null}, "structure": {"origin_choice": 2, "cell": {"a": 3.861, "c": 13.556}, "sites": [["Ca", "2c", 0.25, 0.25, 0.0981], ["Sb", "2c", 0.25, 0.25, 0.6381], ["S", "2c", 0.25, 0.25, 0.3815], ["S", "2c", 0.25, 0.25, 0.8147], ["F", "2a", 0.75, 0.25, 0]], "relaxed_in": "r²SCAN+rVV10", "starting_structure": "a calculated one, made by putting other elements into a structure from the Materials Project or the Crystallography Open Database and relaxing it with the learned potential PET-OMat"}, "ground_state": {"method": "r²SCAN+rVV10", "program": "dft", "energy_above_hull_meV_per_atom": 4, "magnetic_order": "none"}, "notes_on_the_results": {"notes": ["Its energy isn't settled. The crystal itself has a lower form, into which the defect lets it relax. With the atom put back, the supercell of 80 atoms relaxes to 7 meV per atom under the crystal, or 0.55 eV in all. There S has moved furthest, by 0.44 Å, and to within 0.1 Å the space group is P1. The electrons or holes that it frees crowd the bands of so small a supercell, which can make its energy far too high. In a supercell of 80 atoms that repeats every 10.9 Å, the calculation gave 6.67 eV for the vacancy, against fcc Ca (space group Fm-3m). That is after 1.05 eV was taken off, by an estimate, for electrons or holes that crowd the bands. The vacancy is set against the supercell relaxed without it, which lies 0.55 eV under the undistorted crystal. A lone vacancy's energy in this crystal may be very different, so nothing here counts as a value. A learned potential (PET-OMat) gave DFT its first guess. Four further starting structures for DFT had a new bond between two of the vacancy's anions. One of those gave the lowest form, though those anions moved apart again. Its lead over the other forms may include the crystal's own gain.", "The remaining notes are on the crystal's structure and ground state.", "In r²SCAN+rVV10, a gap as narrow as this crystal's is often half the real one, or less."]}, "run_times": {"this_property": ["The learned potential PET-OMat, relaxations of a supercell with a vacancy (79 atoms, 1 defect position): 1.9 min on 16 vCPUs (Intel Xeon).", "r²SCAN+rVV10 relaxation in a fixed cell, 6 runs (8 k-points): from 31 s (79 atoms, 5 steps) to 96 s (79 atoms, 10 steps) on 16 vCPUs (AMD EPYC), summing to 6.8 min.", "r²SCAN+rVV10 single point, 14 runs: from 27 s (79 atoms, 8 k-points) to 2.7 min (80 atoms, 36 k-points) on 16 vCPUs (AMD EPYC), summing to 15 min.", "r²SCAN+rVV10 single point (10 atoms, 288 k-points): 13 s on 4 vCPUs (AMD EPYC).", "Together these used 6.4 vCPU-hours.", "Its runs, timed or not, include those on the perfect crystal, but not any shared ones behind its element's energy."]}}